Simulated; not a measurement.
{"formula": "Tl2Cr2AsS6", "space_group": "C2/m", "property": "electric field gradients and quadrupole couplings", "method": {"name": "r²SCAN", "program": "dft", "known_error": "In our tests on 74 crystals, none a known magnet or with a U, 83 quadrupole couplings lay typically 10% from the measured ones, but small ones can be far off, and in four salts with nearly degenerate d orbitals Fe's Mössbauer splittings were mostly 1.6 to 3 times too large."}, "notes": ["The gradients are for atoms at rest. Vzz is the tensor's principal value of largest size. A coupling is the size of eQVzz/h, for the isotope's tabulated quadrupole moment Q (Stone, IAEA, INDC(NDS)-0833, 2021). A site's number counts its element's sites in the structure's order.", "Spin–orbit coupling is left out, which can move the gradients at and beside Tl. In our tests it moved some heavy elements' by next to nothing, and Bi's in Bi₂Se₃ by over half.", "We haven't compared a gradient at Tl with measurement, so the known error doesn't cover it.", "The gradients are those of the magnetic state, whose order, uneven filling of the orbitals or slight distortion can give a site a gradient or an asymmetry that the structure's symmetry forbids. Where it makes a site's atoms differ, the largest is given. An NQR line leaves out the hyperfine field of that order, which would split it.", "The remaining notes are on the crystal's structure and ground state.", "r²SCAN can choose the wrong magnetic order, or give one to a crystal that really has none."], "caution": "The crystal's structure or ground state is in some doubt; see the notes after the results.", "structure": {"cell": {"a": 6.168, "b": 10.675, "c": 7.711, "beta": 105.09}, "sites": [["Tl", "4g", 0, 0.165, 0], ["Cr", "4h", 0, 0.3324, 0.5], ["As", "2c", 0, 0, 0.5], ["S", "4i", 0.2861, 0, 0.3258], ["S", "8j", 0.2279, 0.1696, 0.6745]], "relaxed_in": "r²SCAN", "starting_structure": "a calculated one from the Alexandria database"}, "values": {"sites": {"Tl": {"Vzz_1e21_V_per_m2": -11.2, "asymmetry": 0.02}, "Cr": {"Vzz_1e21_V_per_m2": 1.06, "asymmetry": 0.03, "isotope": "53Cr", "quadrupole_coupling_size_MHz": 3.83, "highest_NQR_line_MHz": 1.92}, "As": {"Vzz_1e21_V_per_m2": 0.79, "asymmetry": 0.13, "Vzz_axis": "at 51° to its shortest bond (to S)", "isotope": "75As", "quadrupole_coupling_size_MHz": 5.98, "highest_NQR_line_MHz": 3.0}, "S1": {"Vzz_1e21_V_per_m2": 6.87, "asymmetry": 0.13, "isotope": "33S", "quadrupole_coupling_size_MHz": 11.5, "highest_NQR_line_MHz": 5.78}, "S2": {"Vzz_1e21_V_per_m2": 8.07, "asymmetry": 0.25, "isotope": "33S", "quadrupole_coupling_size_MHz": 13.5, "highest_NQR_line_MHz": 6.84}}}, "ground_state": {"method": "r²SCAN", "program": "dft", "energy_above_hull_meV_per_atom": 22, "magnetic_order": "antiferromagnetic", "kind_of_order_is_decided_in_this_method": false}, "notes_on_the_results": {"notes": ["By Löwdin's projections, As's p orbital along the axis of Vzz holds 0.87 electrons, and the two across it 0.87 each on average. These counts move charge from anions to cations, so they compare only between sites with like neighbours, and to about 0.03 electron. In our tests an imbalance of under 0.2 electron followed the gradient poorly.", "The remaining notes are on the crystal's structure and ground state.", "The magnetic order is undecided, since the lowest states are too close to rank with confidence.", "The gap depends on the order: in r²SCAN and on the same k-points, another state, with a net moment of 5.0 μB per formula unit, has a gap that is 0.21 eV narrower.", "Without a U, the gap in r²SCAN of a compound with moments on an open d shell can be several times too narrow."]}, "run_times": {"this_property": ["r²SCAN single point with electric field gradients (22 atoms, 96 k-points, spin-polarised): 55 s on 16 vCPUs (Intel Xeon).", "r²SCAN single point (22 atoms, 96 k-points, spin-polarised): 86 s on 16 vCPUs (Intel Xeon).", "Together these used 38 vCPU-minutes."]}}